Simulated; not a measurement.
{"formula": "V6Mn5Ge", "space_group": "Immm", "property": "orbital make-up of the electronic states", "method": {"name": "r²SCAN, with Löwdin's projections of the states", "program": "our DFT code", "known_error": "In our tests on 61 crystals, our DFT code and VASP agreed within 0.05 eV on a centre and 1 point on a share nine times in ten, but another choice of orbitals often changes a share by 10 to 60% of itself, and typically moves a centre by 0.1 eV, or by 0.3 for an early metal's d and 0.7 for a metal's p."}, "notes": ["Our DFT code projects the states on free atoms' orbitals, made orthogonal by Löwdin's method, and our own script averages over energy, so counts and shares are approximate.", "A shell's centre is the mean energy of the middle 80% of its filled states, over all its element's atoms, and its marks are the means around their 10% and 90% points. Its count includes its share of the bonds, so a formally empty shell has one too.", "Energies are from the Fermi level, and states are counted down to −12 eV, or −17 for V 3d, Ge 4s and Ge 4p. A shell may have gaps between its marks, so its centre is a mean and needn't be a level. Weight in a distant band can pull a mark far out, and the centre too.", "Densities of states are of both spins, and are converged to about 5%, except beside narrow peaks and in dips. Those at the Fermi level are averaged over about 0.1 eV, so beside a steep edge they take in its tail.", "The rest of the states lies in shells that aren't named, such as most elements' outer s, or in no orbital, as between the atoms. Most metals' empty p shells aren't projected on, so their neighbours' counts and shares take in part of that weight.", "The remaining notes are on the crystal's structure and ground state.", "r²SCAN can give a metal moments that are too large, or that the real one lacks, and can choose the wrong order.", "r²SCAN's large moments on V made several metals' volumes over 5% too large in our tests."], "values": {"filled_shells": {"V 3d": {"electrons_per_atom": 3.9, "centre_eV": -1.83, "lower_mark_eV": -3.7, "upper_mark_eV": -0.5}, "Mn 3d": {"electrons_per_atom": 5.8, "centre_eV": -2.43, "lower_mark_eV": -3.7, "upper_mark_eV": -1.0}, "Ge 4s": {"electrons_per_atom": 1.4, "centre_eV": -9.47, "lower_mark_eV": -10.3, "upper_mark_eV": -4.3}, "Ge 4p": {"electrons_per_atom": 3.4, "centre_eV": -3.67, "lower_mark_eV": -5.6, "upper_mark_eV": -1.1}}, "states_at_the_fermi_level_per_eV_per_atom": 0.69, "mean_states_per_eV_per_atom_in_ranges_from_the_fermi_level": {"−1.5 to 0 eV": 1.04, "−0.3 to 0 eV": 0.68, "0 to 0.3 eV": 0.6, "0 to 1.5 eV": 0.63}, "shares_at_the_fermi_level_percent": {"V 3d": 67, "Mn 3d": 18, "Ge 4p": 2, "the rest": 12}, "states_at_the_fermi_level_per_eV_per_atom_of_its_element": {"V 3d": 0.93, "Mn 3d": 0.31, "Ge 4s": 0.016, "Ge 4p": 0.19}}, "structure": {"cell": {"a": 4.243, "b": 6.039, "c": 12.777}, "sites": [["V", "4g", 0, 0.2429, 0], ["V", "8l", 0, 0.2526, 0.3317], ["Mn", "2b", 0, 0.5, 0.5], ["Mn", "4i", 0, 0, 0.1675], ["Mn", "4j", 0.5, 0, 0.3346], ["Ge", "2c", 0.5, 0.5, 0]], "relaxed_in": "r²SCAN", "starting_structure": "a calculated one from the Alexandria database"}, "ground_state": {"method": "r²SCAN", "program": "our DFT code", "energy_above_hull_meV_per_atom": 39, "magnetic_order": "ferrimagnetic"}, "notes_on_the_results": {"notes": ["Within 1.5 eV of the Fermi level the density of states, per eV and atom and averaged over about 0.1 eV, is highest (1.43) at the upper end of that range. Within 1.5 eV of the Fermi level it is lowest (0.29) at +0.60 eV."]}, "run_times": {"this_property": ["Our DFT code, r²SCAN single point with density of states (12 atoms, 9×9×9 k-mesh, 16×16×16 k-mesh for the density of states, spin-polarised): 3.3 min on 16 vCPUs (Intel Xeon)."]}}